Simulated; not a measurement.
{"formula": "Na2CaP4O12", "space_group": "P4/nbm", "property": "dielectric response", "method": {"name": "r²SCAN perturbation theory, at 0 K", "program": "dft", "known_error": "In our tests against measurements, in r²SCAN, electronic permittivities of main-group and closed-shell compounds were typically 4% too high (65 crystals), and static ones under 20 were 4% off (85, mostly measured at room temperature)."}, "notes": ["The indices and the reflectance, at normal incidence, hold well below the gap and above the vibrations, and the polarisability is by Clausius and Mossotti's relation. A single permittivity is a mean over directions, and the single index and the reflectance follow from the mean electronic permittivity. The principal indices are listed lowest first, and the birefringence is their spread.", "Tensors have x along a and y in the plane of a and b, and a Born tensor is that of the atom at its site's listed position, with a row for each direction of the field. An element's sites are numbered in the structure's order.", "The listed frequencies are harmonic, at Γ and transverse, with each degenerate set given once. Stability away from Γ wasn't calculated.", "The remaining notes are on the crystal's structure and ground state.", "The gap in r²SCAN is typically 20 to 30% too narrow, by our tests."], "structure": {"origin_choice": 2, "cell": {"a": 9.645, "c": 4.95}, "sites": [["Na", "4e", 0, 0, 0], ["Ca", "2a", 0.25, 0.25, 0], ["P", "8l", 0.5319, 0.25, 0.5], ["O", "8m", 0.1369, 0.8631, 0.3712], ["O", "16n", 0.0436, 0.1889, 0.2672]], "relaxed_in": "r²SCAN", "starting_structure": "a measured one from the Crystallography Open Database"}, "values": {"static_permittivity": 6.92, "electronic_permittivity": 2.5, "ionic_permittivity": 4.42, "refractive_index": 1.58, "principal_refractive_indices": [1.55, 1.596, 1.596], "birefringence": 0.045, "reflectance_below_the_gap": 0.051, "electronic_polarisability_Å3_per_formula_unit": 18.3, "static_permittivity_tensor": [[7.22, 0, 0], [0, 7.22, 0], [0, 0, 6.31]], "electronic_permittivity_tensor": [[2.55, 0, 0], [0, 2.55, 0], [0, 0, 2.4]], "born_charges_e": [{"site": "Na", "mean": 1.13, "tensor": [[1.07, -0.05, -0.04], [-0.05, 1.07, 0.04], [-0.01, 0.01, 1.26]]}, {"site": "Ca", "mean": 2.67, "tensor": [[2.61, 0, 0], [0, 2.61, 0], [0, 0, 2.79]]}, {"site": "P", "mean": 3.46, "tensor": [[3.86, 0, 0], [0, 3.68, 0.27], [0, -0.4, 2.83]]}, {"site": "O1", "mean": -1.71, "tensor": [[-2.08, -1.04, -0.07], [-1.04, -2.08, 0.07], [0.03, -0.03, -0.98]]}, {"site": "O2", "mean": -1.49, "tensor": [[-1.58, 0.19, 0.55], [0.12, -1.31, -0.2], [0.41, -0.26, -1.59]]}], "infrared_active_frequencies_cm-1": [85, 89, 119, 158, 172, 193, 195, 212, 259, 268, 271, 340, 342, 359, 392, 497, 563, 590, 692, 773, 958, 1120, 1262, 1277], "permittivity_that_each_adds": [0.07, 0.33, 0.7, 0.0, 0.28, 0.7, 0.01, 0.43, 0.42, 0.13, 0.03, 0.01, 0.04, 0.12, 0.0, 0.56, 0.01, 0.0, 0.05, 0.03, 0.33, 0.06, 0.02, 0.1], "other_optical_frequencies_cm-1": [50, 114, 120, 126, 129, 147, 150, 159, 164, 181, 203, 205, 206, 211, 216, 224, 234, 239, 249, 272, 312, 331, 346, 350, 350, 361, 367, 373, 406, 417, 438, 451, 463, 465, 471, 537, 540, 558, 560, 564, 605, 651, 661, 703, 785, 857, 857, 977, 983, 1020, 1078, 1114, 1147, 1173, 1173, 1248, 1259, 1269, 1272], "highest_polar_longitudinal_frequency_cm-1": 1354}, "ground_state": {"method": "r²SCAN", "program": "dft", "energy_above_hull_meV_per_atom": 0, "magnetic_order": "none"}, "notes_on_the_results": {"notes": ["Of the 4.42 that the ions add to the mean permittivity, 0.70 comes from the vibration at 193 cm⁻¹ (kinetic energy 41% Ca, 37% Na and 14% O), 0.70 from that at 119 cm⁻¹ (48% O, 37% Na and 14% P) and 0.56 from that at 497 cm⁻¹ (65% O and 34% P). The lowest vibration that adds 0.1 or more is at 89 cm⁻¹ (93% Na), and adds 0.33. The polar vibrations' mean frequency, weighted by what each adds and taken over inverse squares, is 175 cm⁻¹. That leaves out those under 89 cm⁻¹, which together add only 0.07.", "The lowest optical vibration's kinetic energy is 71% O and 21% P, and the highest one's 53% O and 47% P.", "The structure's symmetry forbids piezoelectricity."]}, "run_times": {"this_property": ["r²SCAN DFPT Γ-point phonons, permittivity and Born charges with their ground state (38 atoms, 24 k-points, further k-points of its own for the field's response): 68 s on 16 vCPUs (AMD EPYC)."]}}